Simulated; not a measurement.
{"formula": "P2N7H12Br", "space_group": "P-1", "property": "spin–orbit splittings at the band edges", "method": {"name": "r²SCAN with spin–orbit coupling", "program": "dft", "known_error": "In our tests on 11 semiconductors with no atom heavier than tellurium, r²SCAN's split-off energies were typically 5% under the measured ones (in Carrier and Wei, arXiv:cond-mat/0403409), while its gaps are usually too narrow, and its spin splittings have had only one test against measurement (Sakano et al., arXiv:1205.3005)."}, "notes": ["The bands, and so the gap, were made self-consistent with spin–orbit coupling, with no atom moved.", "The crystal has an inversion, which with time reversal keeps every level twofold, so no band's spins are split.", "The remaining notes are on the crystal's structure and ground state.", "In a crystal of molecules, the gap in r²SCAN+rVV10 was typically 35 to 45% narrower than by G₀W₀ in our tests."], "values": {"r²SCAN_gap_without_the_coupling_eV": 5.11, "r²SCAN_gap_with_the_coupling_eV": 5.09, "valence_top_at": "Γ", "conduction_bottom_at": "Γ", "valence_spin_splitting_meV": 0, "valence_spin_splitting_coefficient_α_eV_Å": 0, "conduction_spin_splitting_meV": 0, "conduction_spin_splitting_coefficient_α_eV_Å": 0}, "structure": {"cell": {"a": 5.799, "b": 7.336, "c": 10.902, "alpha": 107.21, "beta": 104.43, "gamma": 90.58}, "sites": [["P", "2i", 0.0894, 0.3663, 0.1996], ["P", "2i", 0.2814, 0.6949, 0.4367], ["N", "2i", 0.1487, 0.1439, 0.1638], ["N", "2i", 0.1394, 0.4917, 0.3525], ["N", "2i", 0.1835, 0.8541, 0.3631], ["N", "2i", 0.201, 0.658, 0.8581], ["N", "2i", 0.2619, 0.7193, 0.5871], ["N", "2i", 0.2592, 0.4588, 0.1295], ["N", "2i", 0.428, 0.2628, 0.5402], ["H", "2i", 0.026, 0.0427, 0.1613], ["H", "2i", 0.0066, 0.8448, 0.3159], ["H", "2i", 0.1234, 0.6452, 0.5983], ["H", "2i", 0.2977, 0.5482, 0.8266], ["H", "2i", 0.2826, 0.7477, 0.95], ["H", "2i", 0.2613, 0.9908, 0.4067], ["H", "2i", 0.2596, 0.3863, 0.0342], ["H", "2i", 0.3159, 0.1037, 0.1664], ["H", "2i", 0.3165, 0.8469, 0.6598], ["H", "2i", 0.2839, 0.6032, 0.152], ["H", "2i", 0.3219, 0.3386, 0.4874], ["H", "2i", 0.3782, 0.257, 0.6223], ["Br", "2i", 0.3655, 0.1535, 0.837]], "relaxed_in": "r²SCAN+rVV10", "starting_structure": "a calculated one from the Materials Project"}, "ground_state": {"method": "r²SCAN+rVV10", "program": "dft", "energy_above_hull_meV_per_atom": 9, "magnetic_order": "none"}, "notes_on_the_results": {"notes": ["Without the coupling, neither edge is a threefold level that lies clear of the other bands, so no split-off energy is given."]}, "run_times": {"this_property": ["r²SCAN single point, 2 runs (44 atoms): 4 s (24 k-points) and 16 s (96 k-points) on 16 vCPUs (AMD EPYC).", "r²SCAN single point with band energies, 2 runs (44 atoms, 24 k-points): 9 s (bands at 15 k-points) and 12 s (bands at 107 k-points) on 16 vCPUs (AMD EPYC).", "r²SCAN+SOC single point with band energies (44 atoms, 24 k-points, with a search for the band edges over many further k-points): 19 s on 16 vCPUs (AMD EPYC).", "Together these used 16 vCPU-minutes."]}}